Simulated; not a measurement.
{"formula": "K3Ac(PO4)2", "space_group": "P2_1/m", "property": "electric field gradients and quadrupole couplings", "method": {"name": "r²SCAN", "program": "dft", "known_error": "In our tests on 74 crystals, 83 quadrupole couplings of various elements lay typically 10% from the measured ones, and within 25% four times in five, though small ones can be far off."}, "notes": ["The gradients are for atoms at rest. Vzz is the tensor's principal value of largest size. A coupling is the size of eQVzz/h, for the isotope's tabulated quadrupole moment Q (Stone, IAEA, INDC(NDS)-0833, 2021). A site's number counts its element's sites in the structure's order.", "We haven't compared a gradient at Ac with measurement, so the known error doesn't cover it.", "The values leave out spin–orbit coupling.", "The remaining notes are on the crystal's structure and ground state.", "The gap in r²SCAN is typically 20 to 30% too narrow, by our tests."], "caution": "Some of these results are doubtful; see the notes after them.", "values": {"sites": {"K1": {"Vzz_1e21_V_per_m2": -1.46, "asymmetry": 0.14, "Vzz_axis": "at 12° to its shortest bond (to O)", "isotope": "39K", "quadrupole_coupling_size_MHz": 2.13, "highest_NQR_line_MHz": 1.07}, "K2": {"Vzz_1e21_V_per_m2": 1.9, "asymmetry": 0.24, "Vzz_axis": "at 46° to its shortest bond (to O)", "isotope": "39K", "quadrupole_coupling_size_MHz": 2.78, "highest_NQR_line_MHz": 1.4}, "K3": {"Vzz_1e21_V_per_m2": 0.45, "asymmetry": 0.47, "Vzz_axis": "at 56° to its shortest bond (to O)", "isotope": "39K", "quadrupole_coupling_size_MHz": 0.65, "highest_NQR_line_MHz": 0.337}, "Ac": {"Vzz_1e21_V_per_m2": -24.8, "asymmetry": 0.9}, "P1": {"Vzz_1e21_V_per_m2": 0.6, "asymmetry": 0.35}, "P2": {"Vzz_1e21_V_per_m2": -1.82, "asymmetry": 0.15}, "O1": {"Vzz_1e21_V_per_m2": 7.42, "asymmetry": 0.13, "isotope": "17O", "quadrupole_coupling_size_MHz": 4.59, "highest_NQR_line_MHz": 1.37}, "O2": {"Vzz_1e21_V_per_m2": 7.3, "asymmetry": 0.06, "isotope": "17O", "quadrupole_coupling_size_MHz": 4.52, "highest_NQR_line_MHz": 1.36}, "O3": {"Vzz_1e21_V_per_m2": 8.66, "asymmetry": 0.08, "isotope": "17O", "quadrupole_coupling_size_MHz": 5.36, "highest_NQR_line_MHz": 1.61}, "O4": {"Vzz_1e21_V_per_m2": 7.71, "asymmetry": 0.05, "isotope": "17O", "quadrupole_coupling_size_MHz": 4.77, "highest_NQR_line_MHz": 1.43}, "O5": {"Vzz_1e21_V_per_m2": 7.52, "asymmetry": 0.12, "isotope": "17O", "quadrupole_coupling_size_MHz": 4.66, "highest_NQR_line_MHz": 1.39}, "O6": {"Vzz_1e21_V_per_m2": 8.17, "asymmetry": 0.06, "isotope": "17O", "quadrupole_coupling_size_MHz": 5.06, "highest_NQR_line_MHz": 1.52}}}, "structure": {"cell": {"a": 7.578, "b": 5.683, "c": 9.799, "beta": 90.89}, "sites": [["K", "2e", 0.0126, 0.25, 0.1891], ["K", "2e", 0.297, 0.25, 0.9159], ["K", "2e", 0.8605, 0.25, 0.5994], ["Ac", "2e", 0.5115, 0.25, 0.2941], ["P", "2e", 0.2864, 0.25, 0.5754], ["P", "2e", 0.7434, 0.25, 0.918], ["O", "2e", 0.2138, 0.25, 0.427], ["O", "2e", 0.4913, 0.25, 0.5704], ["O", "2e", 0.6894, 0.25, 0.07], ["O", "2e", 0.9433, 0.25, 0.9029], ["O", "4f", 0.2239, 0.0274, 0.6505], ["O", "4f", 0.3362, 0.5283, 0.1519]], "relaxed_in": "r²SCAN", "starting_structure": "a guess, made by putting other elements into another crystal's structure, and relaxing or resizing it with learned potentials"}, "ground_state": {"method": "r²SCAN", "program": "dft", "energy_above_hull_meV_per_atom": 0, "magnetic_order": "none"}, "notes_on_the_results": {"notes": ["Where the asymmetry is near 1, Vzz's sign and axis say little."]}, "run_times": {"this_property": ["r²SCAN single point with electric field gradients (28 atoms, 90 k-points): 23 s on 16 vCPUs (Intel Xeon)."]}}